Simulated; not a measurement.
{"formula": "LaUPu2O8", "space_group": "Pmmm", "property": "altermagnetism and spin splitting", "method": {"name": "r²SCAN+U (U = 1 eV on uranium and 1 eV on Pu)", "program": "dft", "known_error": "Its classing of a given order agreed with a second analysis for all 137 antiferromagnets in our tests, so it is as sure as the calculated order and structure."}, "notes": ["In the calculated order, spins are opposed in all of the Pu–Pu pairs at 3.74 Å and in none at 3.81 Å. The real crystal's pattern can be another.", "The values leave out spin–orbit coupling.", "The remaining notes are on the crystal's structure and ground state.", "The moments on uranium and plutonium are the spins alone, without the orbital moment, which opposes the spin and is usually as large or larger. The real moments on uranium and plutonium, and their order, may be quite different, or they may vanish.", "In our tests on UO₂, CeO₂ and CeF₃, the gap in r²SCAN+U was about 1 to 3 eV too narrow (against the measured gaps in Chen and Kaltsoyannis, J. Phys. Chem. C 126, 11426, 2022; Lukens et al., Chemical Science, 2023; and Itoh et al., Journal of Luminescence, 2009).", "r²SCAN+U can choose the wrong magnetic order, or give one to a crystal that really has none."], "caution": "The crystal's structure or ground state is in some doubt; see the notes after the results.", "structure": {"cell": {"a": 3.972, "b": 5.443, "c": 7.555}, "sites": [["La", "1a", 0, 0, 0], ["U", "1c", 0, 0, 0.5], ["Pu", "2t", 0.5, 0.5, 0.2524], ["O", "2o", 0.5, 0.2676, 0], ["O", "2p", 0.5, 0.2411, 0.5], ["O", "4u", 0, 0.2521, 0.2728]], "relaxed_in": "r²SCAN+U (U = 1 eV on uranium and 1 eV on Pu)", "starting_structure": "a calculated one from the Alexandria database"}, "values": {"is_altermagnet": false, "largest_spin_moment_within_a_sphere_μB": 3.61}, "ground_state": {"method": "r²SCAN+U", "program": "dft", "energy_above_hull_meV_per_atom": 29, "magnetic_order": "antiferromagnetic"}, "notes_on_the_results": {"notes": ["It isn't an altermagnet, since a translation takes one spin's atoms to the other's, which makes the two spins' bands the same at every k-point. None of the orders that were searched is one.", "The remaining notes are on the crystal's structure and ground state.", "An order of the f orbitals shifts atoms by up to 0.02 Å, which is averaged out in the structure that is given."]}}